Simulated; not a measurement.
{"formula": "HfPd7As2", "space_group": "I4/mmm", "property": "orbital make-up of the electronic states", "method": {"name": "r²SCAN, with Löwdin's projections of the states", "program": "our DFT code", "known_error": "In our tests on 61 crystals, our DFT code and VASP agreed within 0.05 eV on a centre and 1 point on a share nine times in ten, but another choice of orbitals often changes a share by 10 to 60% of itself, and typically moves a centre by 0.1 eV, or by 0.3 for an early metal's d and 0.7 for a metal's p."}, "notes": ["Our DFT code projects the states on free atoms' orbitals, made orthogonal by Löwdin's method, and our own script averages over energy, so counts and shares are approximate.", "A shell's centre is the mean energy of the middle 80% of its filled states, over all its element's atoms, and its marks are the means around their 10% and 90% points. Its count includes its share of the bonds, so a formally empty shell has one too.", "Energies are from the Fermi level, and states are counted down to −12 eV, or −17 for Hf 5d, As 4s and As 4p. A shell may have gaps between its marks, so its centre is a mean and needn't be a level. Weight in a distant band can pull a mark far out, and the centre too.", "Densities of states are of both spins, and are converged to about 5%, except beside narrow peaks and in dips. Those at the Fermi level are averaged over about 0.1 eV, so beside a steep edge they take in its tail.", "The rest of the states lies in shells that aren't named, such as most elements' outer s, or in no orbital, as between the atoms. Most metals' empty p shells aren't projected on, so their neighbours' counts and shares take in part of that weight.", "These states are calculated without spin–orbit coupling, which would split Hf 5d."], "values": {"filled_shells": {"Hf 5d": {"electrons_per_atom": 2.7, "centre_eV": -3.65, "lower_mark_eV": -5.6, "upper_mark_eV": -1.2}, "Pd 4d": {"electrons_per_atom": 9.2, "centre_eV": -3.6, "lower_mark_eV": -5.5, "upper_mark_eV": -1.9}, "As 4s": {"electrons_per_atom": 1.6, "centre_eV": -12.25, "lower_mark_eV": -13.1, "upper_mark_eV": -4.5}, "As 4p": {"electrons_per_atom": 3.5, "centre_eV": -4.94, "lower_mark_eV": -6.7, "upper_mark_eV": -0.9}}, "states_at_the_fermi_level_per_eV_per_atom": 0.46, "mean_states_per_eV_per_atom_in_ranges_from_the_fermi_level": {"−1.5 to 0 eV": 0.36, "−0.3 to 0 eV": 0.43, "0 to 0.3 eV": 0.41, "0 to 1.5 eV": 0.48}, "shares_at_the_fermi_level_percent": {"Pd 4d": 49, "As 4p": 29, "Hf 5d": 6, "As 4s": 2, "the rest": 14}, "states_at_the_fermi_level_per_eV_per_atom_of_its_element": {"Hf 5d": 0.27, "Pd 4d": 0.32, "As 4s": 0.056, "As 4p": 0.67}}, "structure": {"cell": {"a": 4.057, "c": 19.941}, "sites": [["Hf", "2a", 0, 0, 0], ["Pd", "2b", 0, 0, 0.5], ["Pd", "4d", 0, 0.5, 0.25], ["Pd", "8g", 0, 0.5, 0.0979], ["As", "4e", 0, 0, 0.3258]], "relaxed_in": "r²SCAN", "starting_structure": "a calculated one from the Alexandria database"}, "ground_state": {"method": "r²SCAN", "program": "our DFT code", "energy_above_hull_meV_per_atom": 11, "magnetic_order": "none"}, "notes_on_the_results": {"notes": ["Within 1.5 eV of the Fermi level the density of states, per eV and atom and averaged over about 0.1 eV, is highest (0.79) at the upper end of that range. Within 1.5 eV of the Fermi level it is lowest (0.23) at −0.45 eV."]}, "run_times": {"this_property": ["Our DFT code, r²SCAN single point with density of states (10 atoms, 9×9×9 k-mesh, 17×17×17 k-mesh for the density of states): 41 s on 16 vCPUs (AMD EPYC)."]}}